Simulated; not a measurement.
{"formula": "SrIrIn6", "space_group": "P4/mmm", "property": "Mössbauer parameters", "of": {"nucleus": "193Ir"}, "method": {"name": "r²SCAN", "program": "dft", "known_error": "These runs use's own PAW data, which differ from the ground state's."}, "notes": ["Spin–orbit coupling is left out, which can move the gradients at and beside Ir and In. In our tests it moved some heavy elements' by next to nothing, and Bi's in Bi₂Se₃ by over half."], "values": {"sites": {"Ir": {"isomer_shift_mm_per_s": -0.38, "quadrupole_splitting_mm_per_s": -0.05, "Vzz_1e21_V_per_m2": -0.35, "asymmetry": 0, "Vzz_axis": "along c"}}}, "structure": {"cell": {"a": 4.628, "c": 9.574}, "sites": [["Sr", "1a", 0, 0, 0], ["Ir", "1b", 0, 0, 0.5], ["In", "2h", 0.5, 0.5, 0.1455], ["In", "4i", 0, 0.5, 0.3415]], "relaxed_in": "r²SCAN", "starting_structure": "a calculated one from the Alexandria database"}, "ground_state": {"method": "r²SCAN", "program": "dft", "energy_above_hull_meV_per_atom": 23, "magnetic_order": "none"}, "notes_on_the_results": {"notes": ["The parameters are for atoms at rest. Velocities are for the γ ray of 73 keV. The splitting has the sign of eQVzz, for the ground level's tabulated quadrupole moment Q of +751 mb (Stone, IAEA, INDC(NDS)-0833, 2021).", "By Löwdin's projections in the DFT code, Ir's d orbitals hold 8.30 electrons, and dxy + dx²−y² − (dxz + dyz)/2 − dz² is −0.02, with z along the axis of Vzz. These counts move charge from anions to cations, so they compare only between sites with like neighbours, and to about 0.03 electron. A positive imbalance makes Vzz more positive, but uneven p orbitals, which aren't counted, often outweigh it.", "The isomer shift is against Ir metal, from the density at the nucleus by a straight line that is fitted to the measured shifts of 7 sites. So few sites make the known error itself unsure, and five of them are complex ions, which we calculated in salts of our own choice.", "The remaining notes are on the crystal's structure and ground state.", "The crystal lies 23 meV per atom above another structure of this formula, one from OQMD in space group Pmma."]}, "run_times": {"this_property": ["r²SCAN single point with electric field gradients (8 atoms, 1,960 k-points): 63 s on 4 vCPUs (Intel Xeon).", "r²SCAN single point with electric field gradients on a coarser k-mesh as a check (8 atoms, 968 k-points): 72 s on 4 vCPUs (Intel Xeon).", "r²SCAN single point (8 atoms, 432 k-points): 11 s on 4 vCPUs (AMD EPYC).", "Together these used 9.7 vCPU-minutes."]}}